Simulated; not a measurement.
{"formula": "NbMo6Cr", "space_group": "Amm2", "property": "electric field gradients and quadrupole couplings", "method": {"name": "r²SCAN", "program": "dft", "known_error": "In our tests on 74 crystals, none a known magnet or with a U, 83 quadrupole couplings lay typically 10% from the measured ones, but small ones can be far off, and in four salts with nearly degenerate d orbitals Fe's Mössbauer splittings were mostly 1.6 to 3 times too large."}, "notes": ["The gradients are for atoms at rest. Vzz is the tensor's principal value of largest size. A coupling is the size of eQVzz/h, for the isotope's tabulated quadrupole moment Q (Stone, IAEA, INDC(NDS)-0833, 2021). A site's number counts its element's sites in the structure's order.", "The gradients are those of the magnetic state, whose order, uneven filling of the orbitals or slight distortion can give a site a gradient or an asymmetry that the structure's symmetry forbids. Where it makes a site's atoms differ, the largest is given. An NQR line leaves out the hyperfine field of that order, which would split it.", "The remaining notes are on the crystal's structure and ground state.", "r²SCAN puts the magnetic metals Cr, Fe and Co too low in energy beside many of their compounds, so one that has been made can seem unstable, most of all where that element is among its competing phases.", "r²SCAN can give a metal moments that are too large, or that the real one lacks, and can choose the wrong order."], "caution": "Some of these results are doubtful; see the notes after them.", "structure": {"cell": {"a": 4.436, "b": 8.883, "c": 6.281}, "sites": [["Nb", "2a", 0, 0, 0], ["Mo", "2a", 0, 0, 0.4955], ["Mo", "2b", 0.5, 0, 0.7437], ["Mo", "4d", 0, 0.2476, 0.2483], ["Mo", "4e", 0.5, 0.2496, 0.497], ["Cr", "2b", 0.5, 0, 0.2496]], "relaxed_in": "r²SCAN", "starting_structure": "a calculated one from the Alexandria database"}, "values": {"sites": {"Nb": {"Vzz_1e21_V_per_m2": -0.58, "asymmetry": 0.16, "Vzz_axis": "along b", "isotope": "93Nb", "quadrupole_coupling_size_MHz": 4.46, "highest_NQR_line_MHz": 0.741}, "Mo1": {"Vzz_1e21_V_per_m2": -1.61, "asymmetry": 0.22, "isotope": "95Mo", "quadrupole_coupling_size_MHz": 0.857, "highest_NQR_line_MHz": 0.255}, "Mo2": {"Vzz_1e21_V_per_m2": -1.77, "asymmetry": 0.92, "isotope": "95Mo", "quadrupole_coupling_size_MHz": 0.942, "highest_NQR_line_MHz": 0.252}, "Mo3": {"Vzz_1e21_V_per_m2": 2.27, "asymmetry": 0.34, "isotope": "95Mo", "quadrupole_coupling_size_MHz": 1.21, "highest_NQR_line_MHz": 0.355}, "Mo4": {"Vzz_1e21_V_per_m2": 0.71, "asymmetry": 0.95, "isotope": "95Mo", "quadrupole_coupling_size_MHz": 0.377, "highest_NQR_line_MHz": 0.101}, "Cr": {"Vzz_1e21_V_per_m2": -0.07, "asymmetry": 0.35, "isotope": "53Cr", "quadrupole_coupling_size_MHz": 0.237, "highest_NQR_line_MHz": 0.121}}}, "ground_state": {"method": "r²SCAN", "program": "dft", "energy_above_hull_meV_per_atom": 74, "magnetic_order": "ferromagnetic"}, "notes_on_the_results": {"notes": ["At Nb, a coarser mesh of k-points changes the gradient by 15%.", "By Löwdin's projections, Nb's d orbitals hold 4.30 electrons, and dxy + dx²−y² − (dxz + dyz)/2 − dz² is 0.00, with z along the axis of Vzz. These counts move charge from anions to cations, so they compare only between sites with like neighbours, and to about 0.03 electron. A positive imbalance makes Vzz more positive, but uneven p orbitals, which aren't counted, often outweigh it.", "At Mo1, Mo2, Mo3, Mo4 and Cr, a coarser mesh of k-points may change the gradient by up to a quarter, or by 0.04 × 10²¹ V/m² where it is small.", "Where the asymmetry is near 1, Vzz's sign and axis say little."]}, "run_times": {"this_property": ["r²SCAN single point with electric field gradients, 2 runs (8 atoms, spin-polarised): 1.7 min (1,400 k-points) and 3.4 min (3,380 k-points) on 16 vCPUs (AMD EPYC).", "r²SCAN single point (8 atoms, 672 k-points, spin-polarised): 59 s on 16 vCPUs (AMD EPYC).", "Together these used 96 vCPU-minutes."]}}